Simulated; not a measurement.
{"material": "amorphous W₆₃Ti₁₉Al₁₈", "nominal_atomic_percent": {"Al": 18.0, "Ti": 19.0, "W": 63.0}, "how_its_cells_were_made": "The learned potential PET-MAD-S 1.6 cooled 6 melts of about 100 atoms (starting temperature 3000 to 3300 K) at 33 to 310 K/ps, with its pressure corrected to DFT's, to 45% of their starting temperature, and then to 300 K in a few ps. VASP, in r²SCAN at one k-point, without spin, then relaxed each glass's atoms and volume at 0 K. So fast a quench leaves more disorder than a real glass has, and the composition may really crystallise or unmix.", "cell": "Number 4 of 6. One cell's values scatter about the glass's.", "atoms_in_the_cell": {"Al": 18, "Ti": 19, "W": 63}, "structure": {"method": "A learned potential's quench, relaxed in r²SCAN by VASP.", "cubic_cell_side_angstrom": 11.753, "positions_angstrom": {"Al": [[2.1, 4.65, 10.63], [7.45, 9.53, 5.56], [4.32, 4.04, 0.23], [3.91, 1.77, 4.65], [9.05, 4.4, 5.72], [11.12, 3.1, 7.2], [5.16, 7.44, 8.82], [3.98, 3.66, 6.62], [8.2, 5.15, 1.68], [4.88, 3.66, 3.2], [3.19, 7.65, 2.6], [9.39, 5.57, 10.94], [6.75, 10.45, 3.18], [10.13, 8.04, 8.52], [5.24, 8.9, 1.52], [5.59, 5.86, 1.95], [9.52, 6.61, 3.74], [2.94, 5.07, 2.18]], "Ti": [[7.09, 5.21, 4.2], [4.5, 4.7, 9.19], [10.34, 10.59, 9.23], [4.1, 11.16, 2.91], [0.63, 6.02, 3.03], [1.49, 4.78, 7.86], [7.69, 9.07, 8.31], [1.68, 1.94, 11.4], [4.2, 6.78, 11.5], [1.8, 1.76, 6.46], [10.3, 7.25, 1.22], [6.03, 9.18, 10.72], [6.56, 2.84, 1.2], [8.89, 7.24, 6.21], [4.55, 5.88, 4.55], [1.85, 4.1, 4.74], [7.51, 1.68, 10.79], [5.99, 0.03, 5.33], [0.51, 7.33, 7.16]], "W": [[6.79, 4.57, 10.9], [3.76, 1.74, 1.58], [0.87, 10.62, 6.39], [2.48, 7.01, 9.33], [10.43, 4.28, 3.0], [5.69, 11.55, 9.52], [3.59, 6.18, 6.99], [10.46, 10.34, 0.85], [7.73, 6.5, 8.96], [11.41, 8.3, 4.69], [9.03, 8.41, 10.79], [9.33, 3.1, 0.31], [4.74, 1.99, 10.53], [2.94, 0.07, 8.87], [5.32, 9.98, 7.39], [1.35, 11.58, 1.63], [9.99, 9.76, 6.4], [1.38, 2.89, 2.36], [4.69, 1.17, 7.33], [4.82, 9.01, 4.5], [7.86, 9.41, 1.08], [3.66, 11.44, 11.65], [6.51, 2.61, 8.37], [9.28, 9.36, 3.48], [11.66, 4.37, 0.55], [9.54, 1.47, 9.02], [0.06, 8.68, 11.02], [3.02, 8.75, 7.0], [10.34, 5.5, 7.98], [6.47, 4.99, 7.14], [8.26, 11.04, 10.62], [11.35, 5.54, 5.44], [11.18, 11.05, 3.79], [8.46, 2.07, 6.58], [0.01, 6.3, 10.06], [2.68, 9.06, 0.44], [0.92, 9.47, 8.66], [10.65, 0.54, 6.55], [2.12, 7.21, 4.94], [1.43, 6.7, 0.55], [8.68, 0.13, 4.6], [2.56, 2.63, 8.84], [10.9, 1.56, 2.15], [0.52, 8.77, 2.23], [7.84, 11.54, 7.55], [6.1, 11.68, 0.74], [8.43, 2.77, 3.32], [3.41, 11.19, 5.8], [3.46, 9.39, 9.75], [10.66, 0.96, 11.34], [10.9, 2.36, 4.66], [8.53, 0.4, 1.69], [7.08, 7.04, 0.16], [1.58, 0.83, 3.99], [5.95, 7.41, 6.24], [6.18, 1.3, 3.14], [2.05, 9.79, 4.03], [0.42, 0.92, 8.79], [7.1, 7.74, 3.31], [6.32, 2.94, 5.34], [1.11, 11.04, 10.82], [11.43, 3.54, 9.84], [8.63, 3.87, 8.97]]}}, "density": {"method": "The volume that VASP's r²SCAN gave after the learned potential's quench.", "known_error": "Against 31 measured amorphous metals it was 3% high on average, and its root-mean-square error in a change was 9%.", "g_per_cm3": 13.3}, "resistivity": {"method": "Calculated by the Kubo–Greenwood formula, in r²SCAN without spin, by our plane-wave PAW DFT code, at 500 eV on a shifted 3×3×3 mesh. The formula's delta function is broadened to a half-width of 0.1 eV at 1/e of its height. The conductivity is averaged over the axes. The structure is VASP's relaxed one, with no thermal motion, so the temperature enters only by the Fermi function. Spin–orbit coupling, localisation beyond the cell, and a real sample's impurities, voids and surfaces are left out.", "known_error": "It narrowly missed our bar on 93 measured amorphous metals with under 40% of Mn, Fe and Co. It was about 10% low on average, and the root-mean-square error of the logarithm was 26% (32% among films), against 53% for one constant. By a split made afterwards, the 71 that are based on transition metals give 21% against 28%, with 83% of clearly different pairs in the right order, where our bar is 85%. All ten that measure over 300 µΩ cm came out at 0.4 to 0.7 of that. Only one of the 93 held nitrogen, and none was a boride or phosphide of an early transition metal.", "at_300_k_microohm_cm": 153.0, "at_other_broadenings_microohm_cm": {"0.05 eV": 168.0, "0.2 eV": 147.0, "0.4 eV": 146.0}, "notes_on_the_results": {"cautions": ["Among the checked alloys that were calculated at 100 to 200 µΩ cm, one constant did as well as this method (22%), so a small difference from another such alloy may not be real."]}}, "density_of_states": {"method": "Our sums over the same levels, in r²SCAN without spin, by our plane-wave PAW DFT code, each broadened by exp(−x²/s²) with s = 0.15 eV, and counting both spins.", "known_error": "It wasn't checked against measurements. A measured Sommerfeld coefficient is larger than the bare one, by the electrons' coupling to vibrations and spins.", "at_the_fermi_level_per_ev_and_atom": 0.73}, "run_times": ["r²SCAN ground state and Kubo–Greenwood sums in our DFT code (100 atoms): 225 s on 16 vCPUs (AMD EPYC)."]}